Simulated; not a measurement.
{"formula": "Hf4N", "space_group": "Pm-3m", "property": "plasma frequency and Fermi velocity", "method": {"name": "r²SCAN", "program": "The DFT code and BoltzTraP2 26.3.1", "known_error": "In our tests on 28 metals, its plasma frequencies missed the measured ones by 13% in the median and were mostly too high, most of all in the magnets Fe and FeSn, at 1.7 and 2.6 times the measured."}, "notes": ["BoltzTraP2 interpolated the bands from 110 irreducible k-points. The sums over the Fermi surface are at 300 K, without spin–orbit coupling. The plasma frequency is Drude's, unscreened. All electrons are taken to have one mean free path λ, which isn't calculated. Correlations that make electrons heavier are left out."], "values": {"plasma_frequency_eV": 4.14, "rms_fermi_velocity_1e5_m_per_s": 3.72, "resistivity_times_mean_free_path_1e-16_ohm_m2": 11.7}, "structure": {"cell": {"a": 4.494}, "sites": [["Hf", "1a", 0, 0, 0], ["Hf", "3c", 0, 0.5, 0.5], ["N", "1b", 0.5, 0.5, 0.5]], "relaxed_in": "r²SCAN", "starting_structure": "a calculated one from the Alexandria database"}, "ground_state": {"method": "r²SCAN", "program": "dft", "energy_above_hull_meV_per_atom": 82, "magnetic_order": "none"}, "notes_on_the_results": {"notes": ["On their own k-mesh, these sums have 0.86 states per eV and atom at the Fermi level."]}, "run_times": {"this_property": ["r²SCAN single point with band energies, 3 runs (5 atoms, 500 k-points): from 10 s (bands at 44 k-points) to 18 s (bands at 320 k-points) on 4 vCPUs (AMD EPYC), summing to 41 s.", "BoltzTraP2, band interpolation and Boltzmann transport, 2 runs (5 atoms, 4 bands): 5 s (44 irreducible k-points) and 6 s (110 irreducible k-points) on 4 vCPUs (AMD EPYC).", "Together these used 3.5 vCPU-minutes."]}}